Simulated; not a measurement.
{"formula": "Pb(XeF2)3(AsF6)2", "space_group": "C2/m", "property": "band gap", "method": {"name": "HSE06, without phonons or spin–orbit coupling, but for the values that name the coupling", "program": "dft"}, "notes": ["The change that spin–orbit coupling makes to the gap is from HSE06 made self-consistent with it.", "HSE06's band edges weren't searched for again with the coupling, so its gap with that may really be narrower.", "In our tests on five halides of Tl or Pb, HSE06's gap with the coupling was 0.4 to 1.0 eV narrower than the measured one.", "Coordinates of k are in the reciprocal axes of the conventional cell."], "caution": "The crystal's structure or ground state is in some doubt; see the notes after the results.", "values": {"band_gap_eV": 4.4, "gap_type": "direct", "valence_top_at": "zone-boundary point k = (0, 0, 0.5)", "conduction_bottom_at": "zone-boundary point k = (0, 0, 0.5)", "least_direct_gap_eV": 4.4, "band_gap_with_spin_orbit_eV": 4.29, "gap_type_with_spin_orbit": "indirect, but nearly direct", "least_direct_gap_with_spin_orbit_eV": 4.31}, "structure": {"cell": {"a": 12.213, "b": 12.174, "c": 10.644, "beta": 99.15}, "sites": [["Pb", "4i", 0.213, 0, 0.7176], ["As", "4e", 0.25, 0.25, 0], ["As", "4i", 0.2977, 0, 0.3944], ["Xe", "2a", 0, 0, 0], ["Xe", "2b", 0, 0.5, 0], ["Xe", "8j", 0.0562, 0.2398, 0.3353], ["F", "4i", 0.033, 0, 0.8196], ["F", "4i", 0.1787, 0, 0.4749], ["F", "4i", 0.2067, 0, 0.2527], ["F", "4i", 0.3781, 0, 0.5465], ["F", "4i", 0.4118, 0, 0.3192], ["F", "4i", 0.4145, 0, 0.8221], ["F", "8j", 0.0767, 0.1503, 0.6319], ["F", "8j", 0.1266, 0.2373, 0.0601], ["F", "8j", 0.1775, 0.3061, 0.8629], ["F", "8j", 0.1914, 0.325, 0.309], ["F", "8j", 0.2025, 0.3579, 0.5995], ["F", "8j", 0.2306, 0.1172, 0.9326]], "relaxed_in": "r²SCAN+rVV10", "starting_structure": "a measured one from the Crystallography Open Database"}, "ground_state": {"method": "r²SCAN+rVV10", "program": "dft", "energy_above_hull_meV_per_atom": 0, "band_gap_eV": 3.34, "band_gap_with_spin_orbit_eV": 3.22, "magnetic_order": "none"}, "notes_on_the_results": {"notes": ["The remaining notes are on the crystal's structure and ground state.", "The ground state's band edges weren't searched for again with spin–orbit coupling, so its gap with that may be too wide."], "on_the_method": {"known_error": "In our tests on ten ionic halides to which it gave 4 to 6 eV, HSE06 was 1.1 to 2.6 eV narrower than the measured band gap."}}, "run_times": {"this_property": ["HSE06 single point with band energies, 2 runs (48 atoms): 23 s (9 k-points, bands at 1 k-point) and 37 s (8 k-points, bands at 3 k-points) on 32 vCPUs.", "HSE06+SOC single point with band energies (48 atoms, 9 k-points, bands at 1 k-point): 2.4 min on 32 vCPUs (AMD EPYC).", "Together these used 1.8 vCPU-hours."]}}